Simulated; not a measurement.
{"formula": "Rb3TeSe", "space_group": "P-6", "property": "spin–orbit splittings at the band edges", "method": {"name": "r²SCAN with spin–orbit coupling", "program": "dft", "known_error": "In our tests on 11 semiconductors with no atom heavier than tellurium, r²SCAN's split-off energies were typically 5% under the measured ones (in Carrier and Wei, arXiv:cond-mat/0403409), while its gaps are usually too narrow, and its spin splittings have had only one test against measurement (Sakano et al., arXiv:1205.3005)."}, "notes": ["The bands, and so the gap, were made self-consistent with spin–orbit coupling, with no atom moved.", "The remaining notes are on the crystal's structure and ground state.", "The gap in r²SCAN+rVV10 is typically 20 to 30% too narrow, by our tests."], "caution": "The crystal's structure or ground state is in some doubt; see the notes after the results.", "structure": {"cell": {"a": 9.126, "c": 5.725}, "sites": [["Rb", "3j", 0.0375, 0.4254, 0], ["Rb", "3k", 0.2823, 0.2423, 0.5], ["Te", "1a", 0, 0, 0], ["Te", "1d", "1/3", "2/3", 0.5], ["Se", "2i", "2/3", "1/3", 0.2894]], "relaxed_in": "r²SCAN+rVV10", "starting_structure": "a guess, made by putting other elements into another crystal's structure, and relaxing or resizing it with learned potentials"}, "values": {"r²SCAN_gap_without_the_coupling_eV": 1.3, "r²SCAN_gap_with_the_coupling_eV": 1.2, "valence_top_at": "K", "conduction_bottom_at": "A", "valence_spin_splitting_meV": 2, "conduction_spin_splitting_meV": 0, "conduction_spin_splitting_coefficient_α_eV_Å": "under 0.05"}, "ground_state": {"method": "r²SCAN+rVV10", "program": "dft", "energy_above_hull_meV_per_atom": 2, "magnetic_order": "none"}, "notes_on_the_results": {"notes": ["Without the coupling, neither edge is a threefold level that lies clear of the other bands, so no split-off energy is given.", "Spins at the valence edge: the band's two branches lie 2.0 meV apart. The edge is a valley away from the k-points at which time reversal makes them meet, so it has no linear coefficient. Of such points the band comes nearest to the edge at M, 0.9 meV lower, near which its branches part by 2αk, with α of 0.07 eV Å along [0 0 1] and next to nothing across it.", "Spins at the conduction edge: the band's two branches lie within 1 meV of each other. Near A they have no splitting that is linear in k, or one with a coefficient under 0.05 eV Å.", "The remaining notes are on the crystal's structure and ground state.", "Learned potentials relaxed some other structures of this formula and put them higher, and DFT didn't calculate them, so one may still be lower."]}, "run_times": {"this_property": ["r²SCAN single point, 2 runs (10 atoms): 5 s (36 k-points) and 8 s (112 k-points) on 4 vCPUs (AMD EPYC).", "r²SCAN single point with band energies (10 atoms, 36 k-points, bands at 53 k-points): 8 s on 16 vCPUs (AMD EPYC).", "r²SCAN single point with band energies, 2 runs (10 atoms, 36 k-points): 10 s (bands at 21 k-points) and 15 s (bands at 51 k-points) on 4 vCPUs (AMD EPYC).", "r²SCAN+SOC single point with band energies (10 atoms, 36 k-points, with a search for the band edges over many further k-points): 2.2 min on 16 vCPUs (Intel Xeon).", "Together these used 40 vCPU-minutes."]}}